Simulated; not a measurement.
{"formula": "Gd3ReO7", "space_group": "Cmcm", "property": "orbital make-up of the electronic states", "method": {"name": "r²SCAN, with Löwdin's projections of the states", "program": "our DFT code", "known_error": "In our tests on 61 crystals, our DFT code and VASP agreed within 0.05 eV on a centre and 1 point on a share nine times in ten, but another choice of orbitals often changes a share by 10 to 60% of itself, and typically moves a centre by 0.1 eV, or by 0.3 for an early metal's d and 0.7 for a metal's p."}, "notes": ["Our DFT code projects the states on free atoms' orbitals, made orthogonal by Löwdin's method, and our own script averages over energy, so counts and shares are approximate.", "A shell's centre is the mean energy of the middle 80% of its filled states, over all its element's atoms, and its marks are the means around their 10% and 90% points. Its count includes its share of the bonds, so a formally empty shell has one too.", "What a shell has below the lowest energy that is counted, as in the 2s bands of N, O and F, is left out, so its count can be short.", "r²SCAN puts Gd's filled 4f states about 3 eV too high, and its empty ones too low.", "Energies are from the valence-band top, and states are counted down to −12 eV. A shell may have gaps between its marks, so its centre is a mean and needn't be a level. Weight in a distant band can pull a mark far out, and the centre too.", "The shares of the highest filled and the lowest empty state are means over any states that are degenerate with them. Those within 0.3 eV can differ, since a flatter band nearby can outweigh that state.", "The rest of the states lies in shells that aren't named, such as most elements' outer s, or in no orbital, as between the atoms. Most metals' empty p shells aren't projected on, so their neighbours' counts and shares take in part of that weight.", "The d shell of Gd is wide enough to take in part of the neighbours' states, so its weight in the filled states can be too high.", "These states are calculated without spin–orbit coupling, which would split Gd 4f and Re 5d.", "The remaining notes are on the crystal's structure and ground state.", "The magnetic orders were compared without spin–orbit coupling, which is strong on Re, and can change which is lowest.", "r²SCAN can choose the wrong magnetic order, or give one to a crystal that really has none."], "caution": "The crystal's structure or ground state is in some doubt; see the notes after the results.", "structure": {"cell": {"a": 10.603, "b": 7.307, "c": 7.51}, "sites": [["Gd", "4a", 0, 0, 0], ["Gd", "8g", 0.2237, 0.2976, 0.25], ["Re", "4b", 0, 0.5, 0], ["O", "4c", 0, 0.4163, 0.25], ["O", "8g", 0.1318, 0.0223, 0.25], ["O", "16h", 0.1276, 0.3118, 0.5376]], "relaxed_in": "r²SCAN", "starting_structure": "a measured one from the Crystallography Open Database"}, "values": {"filled_shells": {"Gd 5d": {"electrons_per_atom": 1.1, "centre_eV": -4.58, "lower_mark_eV": -6.6, "upper_mark_eV": -2.9}, "Gd 4f": {"electrons_per_atom": 7.1, "centre_eV": -4.3, "lower_mark_eV": -4.9, "upper_mark_eV": -3.4}, "Re 5d": {"electrons_per_atom": 4.3, "centre_eV": -4.81, "lower_mark_eV": -7.3, "upper_mark_eV": -0.1}, "O 2p": {"electrons_per_atom": 4.9, "centre_eV": -4.23, "lower_mark_eV": -6.6, "upper_mark_eV": -2.6}}, "shares_within_0.3_eV_of_the_valence_band_top_percent": {"Re 5d": 58, "O 2p": 34, "Gd 5d": 4, "Gd 4f": 1, "the rest": 3}, "shares_within_0.3_eV_of_the_conduction_band_bottom_percent": {"Re 5d": 59, "O 2p": 30, "Gd 5d": 6, "Gd 4f": 2, "the rest": 3}, "shares_of_the_highest_filled_state_percent": {"Re 5d": 56, "O 2p": 39, "Gd 5d": 1, "Gd 4f": 1, "the rest": 3}, "shares_of_the_lowest_empty_state_percent": {"Re 5d": 63, "O 2p": 25, "Gd 5d": 8, "Gd 4f": 1, "the rest": 3}}, "ground_state": {"method": "r²SCAN", "program": "our DFT code", "energy_above_hull_meV_per_atom": 30, "magnetic_order": "antiferromagnetic", "kind_of_order_is_decided_in_this_method": false}, "notes_on_the_results": {"notes": ["The remaining notes are on the crystal's structure and ground state.", "The magnetic order is undecided, since the lowest states are too close to rank with confidence.", "The gap depends on the order: in r²SCAN and on the same k-points, another state, with a net moment of 7.0 μB per formula unit, has a gap that is 0.06 eV narrower.", "Without a U, the gap in r²SCAN of a compound with moments on an open d shell can be several times too narrow."]}, "run_times": {"this_property": ["Our DFT code, r²SCAN single point with density of states (22 atoms, 100 k-points, 648-point k-mesh for the density of states, spin-polarised): 3.8 min on 16 vCPUs (AMD EPYC)."]}}